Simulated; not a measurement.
{"fragment": "HI", "formula": "HI", "face": "ScSi(010)", "about": "Part of a network of reactions for the thermal atomic layer deposition of ScSi on itself. The slab was cut from the crystal at rev-vdW-DF2's lattice (a = 3.975, b = 9.870, c = 3.658 Å), and is 7.6 Å thick, with its lowest 50% of atoms held and Sc and Si outermost. In rev-vdW-DF2 it had the lowest surface energy of 26 endings of 9 low-index faces that aren't polar, each in its smallest cell, at chemical potentials midway between those of the film's equilibria with its two neighbouring solids. In rev-vdW-DF2's tests of this slab with Cl, CO and an adatom, a finer k-mesh than the energies' moved an energy of adsorption by up to 0.01 eV (0.6%), a wider cell (where the site was the same) by 0.007 eV (0.3%), and more held layers by 0.02 eV (1.1%), where the percentages are of those energies' mean size. Its low work function can bring the program's warning of density in the vacuum, but 7.5 Å more vacuum moved the energies of HN(CH₃)₂, CH₃ and Br by at most 0.001 eV (0.1% of their binding).", "method": "Plane-wave PAW DFT. rev-vdW-DF2 made the structures and vibrations, from starts that learned potentials proposed, and r²SCAN+rVV10, optB88-vdW and RPBE are single points on those structures. optB88-vdW is close kin to rev-vdW-DF2, so their agreement shows little, and RPBE has no dispersion, so it binds large fragments too weakly. A star marks what is adsorbed. Each fragment is alone in its cell on a clean face, where a film that grows is crowded and rough. Energies are electronic, with no zero-point energy unless they say so. The slab is Sc32Si32, with its lowest 32 atoms held, in a cell of 1.16 nm² by 25 Å, with a dipole correction. Its k-mesh is 2×2 shifted for structures and 3×3 for energies, which are extrapolated from a Gaussian smearing of 0.2 eV. Each energy had a search for lower electronic states. rev-vdW-DF2's also tested for a magnet, and the other methods have spin only where it found one. Free molecules and solids were relaxed in rev-vdW-DF2 too, in cells and meshes of their own, and each method has one cutoff for them and the slab. Atoms count as bonded within 1.22 times the sum of their covalent radii plus 0.1 Å, and hollows of different stacking aren't told apart. Wavenumbers are with the slab held still, so by the reduced mass the stretch of a bond to one of its atoms is too low, by up to about half where that atom is much the lighter.", "search": "The learned potential PET-MAD relaxed 32 starts, which were made by docking it at random sites. It then tried 16 changes to the lowest. Another learned potential relaxed 48 more starts. DFT relaxed 4 of the proposed structures.", "known_errors": ["Against 9 binding energies of H, O and small molecules on Ru, Rh and Ir, derived from measurements, the mean absolute error was 0.33 eV (29% of the mean size) in rev-vdW-DF2, 0.49 (43%) in r²SCAN+rVV10, 0.33 (29%) in optB88-vdW and 0.29 (25%) in RPBE. In rev-vdW-DF2, all of them were too strong. RPBE's error is mostly that of NH₃ and two alkanes, which it binds too weakly or not at all. In rev-vdW-DF2, 7 differences between them of over 0.2 eV (0.61 on average) were 25% off, and 100% had the right sign. So rev-vdW-DF2 missed our pass mark (0.2 eV and 25%, with differences under 50% off and 85% right in sign). Trends between faces are barely tested. No measured case had a halogen, a precursor or a large ligand, or was on Mo or a compound.", "A random 75 early fragments were searched again, about three times as hard and from another seed. In rev-vdW-DF2 that found a state over 0.1 eV lower (3% of a mean formation energy) in 6 of them, by at most 0.8 eV. The larger ones among them had had about 50 to 65 starts on PET-MAD, where later ones have 112."], "first_starts_that_became_something_else_on_PET-MAD": {"H* + I*": 21}, "adsorption_energy_eV": {"reaction": "HI(g) → HI*", "rev-vdW-DF2": -0.7, "r²SCAN+rVV10": -0.7, "optB88-vdW": -0.73, "RPBE": -0.23, "range": "0.50 eV, 85% of their mean size (0.03 eV without RPBE)", "signs": "agree"}, "desorption": {"about": "Whole, by detailed balance with an ideal gas, assuming that every collision sticks with no barrier, on 15 sites a nm². It may react sooner. The adsorbate's atoms vibrate harmonically on a rigid slab, with imaginary modes and those under 50 cm⁻¹ raised to that, which understates the entropy of what is loosely bound.", "°C": [200, 300, 400], "rev-vdW-DF2_zero_point_change_on_adsorbing_eV": 0.01, "free_energy_of_adsorption_at_10_Pa_eV": {"rev-vdW-DF2": [0.37, 0.58, 0.8], "r²SCAN+rVV10": [0.37, 0.58, 0.8], "optB88-vdW": [0.33, 0.55, 0.76], "RPBE": [0.83, 1.05, 1.26]}, "log10_rate_constant_per_s": {"rev-vdW-DF2": [7.7, 8.9, 9.8], "r²SCAN+rVV10": [7.8, 9.0, 9.8], "optB88-vdW": [7.4, 8.6, 9.5], "RPBE": [12.7, 13.0, 13.2], "range": [5.3, 4.4, 3.7], "range_without_RPBE": [0.4, 0.4, 0.3]}}, "in_rev-vdW-DF2": {"bonded": "I to 2 Sc", "bonds_to_the_slab_Å": {"I1–Sc(s)": [3.15, 3.15]}, "own_bonds_Å": {"I1–H2": 1.73}, "bader_charge_e": -0.26, "bader_charges_e": {"I1": -0.12, "H2": -0.14}, "work_function_eV": {"clean": 2.93, "with_it": 2.95}, "d_band_centre_of_the_bonded_atoms_when_clean_eV": 1.38, "largest_move_of_a_slab_atom_Å": 0.08, "wavenumbers_cm-1": "32 35 65 352 382 1553", "poses_and_their_eV_above_it_on_the_structures_mesh": [["I to 2 Sc", 0.0], ["I to 2 Sc", 0.07]], "structure_Å": "I1 0.00 0.00 2.50; H2 -0.82 0.76 3.82; Sc(s) 0.67 1.84 0.03; Sc(s) -1.78 -0.82 0.03"}, "run_times": ["a search for a fragment's poses with the learned potential PET-MAD (66 atoms): 89 s on 16 vCPUs (AMD EPYC).", "relaxations with a learned potential, and not DFT (66 atoms): 7 s on one shared H100.", "rev-vdW-DF2 relaxation of a slab, 5 runs (64 to 66 atoms): 55 to 290 s each on 16 vCPUs (AMD EPYC, Intel Xeon).", "rev-vdW-DF2 single point on a slab, with a search for lower electronic states, 3 runs (64 to 66 atoms): 26 to 412 s each on 16 vCPUs (AMD EPYC, Intel Xeon).", "r²SCAN+rVV10 single point on a slab, with a search for lower electronic states, 2 runs (64 to 66 atoms): 99 to 107 s each on 16 vCPUs (AMD EPYC).", "optB88-vdW single point on a slab, with a search for lower electronic states, 2 runs (64 to 66 atoms): 34 to 41 s each on 16 vCPUs (AMD EPYC).", "RPBE single point on a slab, with a search for lower electronic states, 2 runs (64 to 66 atoms): 39 to 48 s each on 16 vCPUs (Intel Xeon).", "rev-vdW-DF2 force constants of an adsorbate by finite differences in the DFT code (66 atoms): 199 s on 16 vCPUs (Intel Xeon)."]}